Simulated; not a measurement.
{"formula": "LaRhSi", "space_group": "P2_13", "property": "surface energy and work function", "of": {"face": "(1 1 0)", "termination": "La, with LaRhSi at 1.01 Å beneath it as cut"}, "method": {"name": "r²SCAN on a slab", "program": "dft", "known_error": "In our r²SCAN tests, work functions were 0.2 eV too low on average and up to 0.7 (37 faces of 16 crystals), and five elements' mean surface energies within 21% of measurement; compounds' are untested."}, "notes": ["The surface stress is rough: in our test on one face of a metal, it went from 0.8 to 1.9 N/m with the mesh and the thickness.", "The cut breaks 17.3 La–Si (3.29 to 3.58 Å), 13.8 La–La (3.92 Å), 6.9 La–Rh (3.16 Å) and 3.5 Rh–Si (2.32 Å) bonds per nm², for the two new faces together.", "The slab is bare and stoichiometric. A learned potential (PET-OMat) chose its cut and starting positions, from which r²SCAN relaxed it, with its middle held. A reconstruction may have been missed, and no other thickness was tried."], "values": {"surface_energy_J_per_m2": 1.35, "work_function_eV": 2.64, "tensile_surface_stress_averaged_over_directions_N_per_m": 1.0, "outer_atoms_move_out_from_slab_middle_A": {"La": -0.22}}, "structure": {"cell": {"a": 6.392}, "sites": [["La", "4a", 0.1119, 0.1119, 0.1119], ["Rh", "4a", 0.8282, 0.8282, 0.8282], ["Si", "4a", 0.4094, 0.4094, 0.4094]], "relaxed_in": "r²SCAN", "starting_structure": "a calculated one from the Materials Project", "slab": {"atoms": 36, "thickness_A": 13.6, "surface_cell": {"a": 6.39, "b": 9.04, "gamma": 90.0}}}, "ground_state": {"method": "r²SCAN", "program": "dft", "energy_above_hull_meV_per_atom": 0, "magnetic_order": "none"}, "run_times": {"this_property": ["The learned potential PET-OMat, first guess at the structure, which DFT may not use (12 atoms): 13 s on 4 vCPUs (AMD EPYC).", "The learned potential PET-OMat, screening and relaxations of candidate slabs, 3 runs (at most 112 atoms): from 63 s (1 face) to 3.6 min (9 faces) on 16 vCPUs, summing to 6.3 min.", "r²SCAN relaxation in a fixed cell, 5 runs (cell with vacuum): from 45 s (36 atoms, 16 k-points, 6 steps) to 5.9 min (72 atoms, 12 k-points, 7 steps) on 16 vCPUs (AMD EPYC), summing to 12 min.", "r²SCAN single point, 8 runs: from 30 s (12 atoms, 891 k-points) to 4.4 min (72 atoms, 24 k-points, cell with vacuum) on 16 vCPUs (AMD EPYC), summing to 11 min.", "r²SCAN single point (12 atoms, 648 k-points): 81 s on 4 vCPUs (AMD EPYC).", "Together these used 8.0 vCPU-hours.", "These runs were for 5 cuts of its faces together."]}}